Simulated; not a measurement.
{"formula": "Li2FeV(P2O7)2", "space_group": "P1", "property": "refractive index and optical absorption", "method": {"name": "r²SCAN+U by independent particles, moved to HSE06's gap, without excitons, local fields, phonons or spin–orbit coupling", "program": "dft", "known_error": "We have no test on magnets, and in our tests on 54 other crystals with direct gaps over 1.2 eV, it missed the refractive index measured below the gap by 3% on average."}, "notes": ["In a magnet one shift for all transitions is crude, and those within an ion's own shell, which colour many such crystals, are missing.", "The onsets share the error of HSE06's gap. In our tests on 44 magnetic insulators of 3d metals, HSE06 missed the measured gap, mostly an edge of absorption, by 0.7 eV on average, and was usually too wide.", "Coordinates of k are in the reciprocal axes of the conventional cell.", "The remaining notes are on the crystal's structure and ground state.", "In our tests on oxides, the gap in r²SCAN with a U missed measured ones by 0.5 eV on average, and was about as often too wide as too narrow.", "r²SCAN+U can choose the wrong magnetic order, or give one to a crystal that really has none."], "caution": "The crystal's structure or ground state is in some doubt; see the notes after the results.", "values": {"refractive_index_at_long_wavelengths": 1.68, "electronic_permittivity": 2.83, "refractive_index_at_589_nm": 1.72, "refractive_index_at_589_nm_by_polarisation": {"nearly perpendicular to the ac plane": 1.69, "at 20° from c": 1.72, "at 21° from a": 1.74}, "birefringence_at_long_wavelengths": 0.038, "birefringence_at_589_nm": 0.044, "abbe_number": null, "onset_of_direct_absorption_at_1_per_μm_eV": 2.75, "onset_above_band_gap_eV": 0.13, "onset_of_direct_absorption_at_10_per_μm_eV": 4.55, "direct_absorption_at_589_nm_per_μm": 0, "efficiency_of_an_ideal_solar_cell_0.5_μm_thick_by_direct_absorption_percent": 6.1}, "structure": {"cell": {"a": 4.828, "b": 6.983, "c": 8.13, "alpha": 89.52, "beta": 89.78, "gamma": 70.92}, "sites": [["Li", "1a", 0, 0, 0], ["Li", "1a", 0.35, 0.6641, 0.5005], ["Fe", "1a", 0.3926, 0.5977, 0.1403], ["V", "1a", 0.9603, 0.0594, 0.6397], ["P", "1a", 0.3881, 0.2467, 0.4244], ["P", "1a", 0.5777, 0.8072, 0.8207], ["P", "1a", 0.773, 0.8549, 0.3187], ["P", "1a", 0.9683, 0.4143, 0.9258], ["O", "1a", 0.0414, 0.2129, 0.8394], ["O", "1a", 0.1226, 0.1858, 0.4639], ["O", "1a", 0.2367, 0.4716, 0.9643], ["O", "1a", 0.309, 0.4511, 0.3375], ["O", "1a", 0.363, 0.8503, 0.6777], ["O", "1a", 0.4227, 0.8216, 0.9855], ["O", "1a", 0.5666, 0.7312, 0.32], ["O", "1a", 0.5733, 0.2452, 0.576], ["O", "1a", 0.5798, 0.0888, 0.2916], ["O", "1a", 0.7823, 0.4195, 0.0784], ["O", "1a", 0.7752, 0.5766, 0.7934], ["O", "1a", 0.7811, 0.934, 0.8182], ["O", "1a", 0.9294, 0.8401, 0.4826], ["O", "1a", 0.9837, 0.8118, 0.174]], "relaxed_in": "r²SCAN+U (U = 2.5 eV on Fe and 1 eV on V)", "starting_structure": "a calculated one from the Materials Project"}, "ground_state": {"method": "r²SCAN+U", "program": "dft", "energy_above_hull_meV_per_atom": 0, "magnetic_order": "ferrimagnetic", "kind_of_order_is_decided_in_this_method": false}, "notes_on_the_results": {"notes": ["Every transition is moved up by 1.23 eV, which makes the least direct gap 2.62 eV, as in HSE06. That is also its band gap.", "The transition across r²SCAN+U's least direct gap, at the zone-boundary point k = (0.5, 0.5, 0.5), is forbidden or nearly so: its Kane energy 2|p|²/m is under 0.01 eV. No transition at that point up to 3.0 eV higher has a mean Kane energy of 1 eV.", "Some polarisation reaches 1 per μm at 2.68 eV, and each has done so by 2.94 eV. But they don't all reach it at once until 4.35 eV.", "Up to 10 eV, the mean ε₂, smoothed by 0.1 eV, has 6 peaks, of which the lowest in energy and the most prominent are 0.22 at 2.8 eV, 1.0 at 4.9 eV, 1.1 at 6.4 eV and 1.3 at 8.4 eV.", "The mean index rises by 0.0426 from 656 to 486 nm, for an Abbe number of 16.8, which doesn't count, since the crystal absorbs at or near those wavelengths.", "Sunlight (AM1.5G) offers 4.8 mA/cm² above the band gap of 2.62 eV, of which a film 500 nm thick on a mirror, with no reflection at its front, absorbs 2.9. With only the radiative loss of a perfect absorber with that gap, a film's efficiency would be 6.1%.", "The remaining notes are on the crystal's structure and ground state.", "The magnetic order is undecided, since the lowest states are too close to rank with confidence."]}, "run_times": {"this_property": ["HSE06 single point with band energies (22 atoms, 30 k-points, bands at 8 k-points, spin-polarised): 2.0 min on 16 vCPUs (AMD EPYC).", "r²SCAN+U single point with independent-particle optics (22 atoms, 160 k-points, 141 bands, k·p interpolation between the k-points, spin-polarised): 2.6 min on 16 vCPUs (AMD EPYC).", "r²SCAN+U single point with independent-particle optics (22 atoms, 160 k-points, 1 k-point for the optics, 38 empty bands, spin-polarised): 2.3 min on 16 vCPUs (AMD EPYC).", "Together these used 1.8 vCPU-hours."]}}